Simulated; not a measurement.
{"formula": "BaRu2C2", "space_group": "Fddd", "property": "optical response and colour of a metal", "method": {"name": "r²SCAN", "program": "dft", "known_error": "In our tests on 21 metals, its reflectance near 633 nm missed the measured one by 4 percentage points in the median, but by 19 to 28 in copper, TiN and AuAl₂, and in an earlier test by 38 in VN."}, "notes": ["The spectrum is that of independent particles, without local fields or spin–orbit coupling. The free electrons' damping isn't calculated, but taken as 0.1 eV. The transitions between bands are smeared by 0.1 eV, and their lifetimes, which would smooth peaks and dips, are left out.", "A reflectance is a flat surface's at normal incidence, and the colour is that of its mirror reflection in daylight. They and ε are means over polarisations. The film is free-standing and has that mean ε, and the sunlight is AM1.5G. The sphere is far smaller than the wavelength, and a value for a range is a mean over photon energy.", "The lowest plasmon is taken as the first energy at which ε₁ rises through zero with an ε₂ under 2, or under 5 if that zero is sharp. The strongest peak of energy loss can lie far higher. Over 8 eV ε₁ often grazes zero, so the plasmon can be many eV wide, and another zero could have counted. Its energy hasn't been tested against measurement."], "structure": {"origin_choice": 2, "cell": {"a": 6.244, "b": 9.27, "c": 10.231}, "sites": [["Ba", "8a", 0.125, 0.125, 0.125], ["Ru", "16g", 0.125, 0.125, 0.4922], ["C", "16f", 0.125, 0.4548, 0.125]], "relaxed_in": "r²SCAN", "starting_structure": "a guess, made by putting other elements into a structure that a learned potential had relaxed, and scaling its cell"}, "values": {"unscreened_plasma_energy_of_free_electrons_eV": 2.56, "least_unscreened_plasma_energy_over_polarisations_eV": 1.76, "polarisation_of_plasmon_and_onset": "along b", "lowest_plasmon_eV": 12.75, "interband_onset_eV": null, "reflectance_percent": {"450 nm": 49, "550 nm": 48, "633 nm": 45, "650 nm": 45}, "permittivity_at_633_nm": {"ε1": 12, "ε2": 16}, "interband_ε2": {"0.5 eV": 38, "0.75 eV": 16, "1 eV": 16, "1.25 eV": 16, "1.5 eV": 16, "2 eV": 16, "3 eV": 14, "5 eV": 7.7}, "colour_CIELAB": {"L*": 75, "a*": -2, "b*": -2, "C*": 2}, "sunlight_absorbed_by_an_opaque_piece_percent": 52, "daylight_through_a_10_nm_film_percent": 23, "width_of_hyperbolic_range_eV": 0.0, "absorption_of_a_small_sphere_in_water_um2_per_um3": {"400 to 700 nm": 12, "700 to 1350 nm": 4.5}, "mean_interband_ε2_from_800_to_2500_nm": 19}, "ground_state": {"method": "r²SCAN", "program": "dft", "energy_above_hull_meV_per_atom": 121, "magnetic_order": "none"}, "notes_on_the_results": {"notes": ["The free electrons' plasma energy is 2.56 eV (2.5 along a, 3.2 along b and 1.8 along c). The plasmon is given for light polarised along b, where the crystal conducts best. That polarisation's ε₁ first rises through zero at 0.36 eV, but with an ε₂ of 54 that is too damped to count as a plasmon. The lowest zero that is sharp, or has little loss, is the plasmon at 12.75 eV.", "Up to 8 eV, the mean ε₂ of the transitions between bands has local peaks of 38 at 0.5 eV and 21 at 2.5 eV. For light polarised along b, the ε₂ of the transitions between bands is already over 1 at 0.3 eV, the lowest energy that is looked at, so no onset is given. A clear window, in which it stays under 1 just above the plasmon, is looked for only where the plasmon lies under 5 eV.", "The absorption of a small sphere of it in water has no strong, clear peak between 0.5 and 5 eV, but rises to 49 μm² per μm³ by 5 eV. The sphere's plasmon needs ε₁ near −3.5 and a small ε₂.", "From 6.17 eV to 7.36 eV, ε₁ is negative for one polarisation and positive for another, and that is the widest of several such stretches. But to count as hyperbolic it has to be larger in size than ε₂ in both, and no such range is 0.05 eV wide. Within that stretch it comes nearest at 6.57 eV, where ε is 1.7 + 6.9i along a, −1.9 + 7.8i along b and −0.95 + 7.8i along c."]}, "run_times": {"this_property": ["r²SCAN single point with independent-particle optics (10 atoms, 8×8×8 k-mesh, 128 bands, k·p interpolation between the k-points): 2.3 min on 4 vCPUs (AMD EPYC)."]}}